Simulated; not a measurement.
{"formula": "Sr2CuWO6", "space_group": "I4/m", "property": "lattice thermal conductivity", "of": {"temperature_K": 600}, "method": {"name": "the phonons' Boltzmann equation with three-phonon, four-phonon and isotope scattering but none by spins, and wave-like tunnelling between branches, on forces from r²SCAN", "program": "The DFT code, phono3py 4.13 and FourPhonon 1.3, with our own scripts for the force constants", "known_error": "In our tests near 300 K, some in PBEsol, crystals that were too anharmonic for this method or had imaginary modes came out at 0.3 to 4 times the measured value."}, "notes": ["An element's sites are numbered in the order in which the structure lists them.", "Wavevectors q are in the reciprocal axes of the conventional cell.", "The values leave out spin–orbit coupling.", "The remaining notes are on the crystal's structure and ground state.", "r²SCAN can choose the wrong magnetic order, or give one to a crystal that really has none."], "caution": "Some of these results are doubtful; see the notes after them.", "structure": {"cell": {"a": 5.391, "c": 8.543}, "sites": [["Sr", "4d", 0, 0.5, 0.25], ["Cu", "2a", 0, 0, 0], ["W", "2b", 0, 0, 0.5], ["O", "4e", 0, 0, 0.2753], ["O", "8h", 0.2062, 0.3, 0]], "relaxed_in": "r²SCAN", "starting_structure": "a measured one from the Crystallography Open Database"}, "values": {"conductivity_W_per_m_K": null}, "ground_state": {"method": "r²SCAN", "program": "dft", "energy_above_hull_meV_per_atom": 16, "magnetic_order": "antiferromagnetic"}, "notes_on_the_results": {"notes": ["The conductivity isn't settled, since at 600 K the calculated widths of its phonons are on average 9.5% of their frequencies, and we trust this perturbation theory only up to 8%. The fitted force constants give no imaginary phonon.", "The solution itself came to 1.63 W/(m K), as a mean over directions. That and the figures below may be far off, and count as no values. In our tests, crystals that were too anharmonic mostly came out at 0.4 to 0.9 times their measured conductivities, but CuI at 4 times. The force constants were fitted to the forces in 64 randomly displaced supercells, with Born charges found by perturbation theory with PBEsol+U, on the crystal as relaxed in that, with a U of 7 eV on Cu and 6.2 eV on W.", "By direction, the solution came to 1.71 W/(m K) in the plane of a and b, and 1.48 along c.", "The forces are those of the antiferromagnetic state that was calculated, at 0 K. Its spins then have less symmetry than the crystal, so the fit averages the force constants over their domains, and misses the harmonic forces by 0.8%. Heat that the spins carry is left out, and so is their scattering of phonons. That scattering would lower the lattice's part, above all where the spins are disordered. In our test at 300 K, MnF₂, MnO and MnTe, and NiO and Fe₂O₃ with a U, came out at 0.7 to 1.4 times their measured conductivities, but Cr₂O₃ at 3.4 times.", "The heat capacity is 3.13 MJ/(m³ K). In displacements as large as classical thermal motion's, the cubic forces are 24% of the harmonic ones. The strongest bonds set that figure, which says little of a loosely held atom. Over all the modes, most of which carry little heat, the phonons' widths are on average 9.5% of their frequencies. Four-phonon collisions make 20% of the scattering of those that carry the heat.", "Half of the heat is carried by phonons below 67 cm⁻¹, and nine tenths below 371, in a spectrum that reaches 838 and whose widest gap runs from 468 to 537. Half is carried by free paths of over 3.9 nm, in modes that hold 1.3% of the heat capacity. Half is carried by phonons that are faster than 2.4 km/s, and half by those that live longer than 1.6 ps. These medians follow whichever modes still carry the heat, so more scattering can raise them.", "By frequency, in steps of 100 cm⁻¹ from zero, the shares of the heat are 65, 14, 4, 7, 3 and 3%, with 2% above 600. By branch, counted from the lowest at each wavevector, the first 6 carry 17, 27, 21, 2, 2 and 2%, and the other 24 together 29%.", "These are the 8 modes with the largest shares of the heat on this mesh of 810 wavevectors, each with its number of equivalent wavevectors, its frequency, speed and lifetime, and their joint share: branch 3 at q = (1/9, 0, 0), ×4, 42 cm⁻¹, 6.0 km/s, 4.9 ps, 5.0%; branch 2 at q = (1/9, 0, 0), ×4, 23 cm⁻¹, 3.3 km/s, 16 ps, 4.8%; branch 3 at q = (0, 0, 1/5), ×2, 38 cm⁻¹, 4.7 km/s, 8.1 ps, 3.1%; branch 3 at q = (1/9, 0, 1/5), ×8, 55 cm⁻¹, 5.2 km/s, 1.9 ps, 2.8%; branch 3 at q = (1/9, 1/9, 0), ×4, 57 cm⁻¹, 5.7 km/s, 3.3 ps, 2.7%; branch 2 at q = (1/9, 0, 1/5), ×8, 31 cm⁻¹, 2.9 km/s, 5.4 ps, 2.5%; branch 1 at q = (1/9, 0, 1/5), ×8, 27 cm⁻¹, 2.4 km/s, 7.0 ps, 2.2%; branch 1 at q = (1/9, 0, 0), ×4, 18 cm⁻¹, 2.7 km/s, 7.5 ps, 1.6%. The modes nearest Γ also stand for the longer waves that the mesh misses, so their shares, and those of the lowest frequencies, depend on the mesh. The four-phonon rates are sampled at random, so the lifetime and share of a mode that is scattered mostly that way can be far off.", "It would be 17% higher without four-phonon scattering, the same with one isotope of each element, and the same by relaxation times, which treat every collision as resisting the flow. Tunnelling between modes gives 39% of it, or 0.64 W/(m K), which is left out of the shares of the heat above. Our own correction for the longest sound waves, which phono3py's mesh samples poorly, gives 8% of the conductivity. In grains of 100 nm, whose walls scatter every phonon, it is 1.54 W/(m K), or 94% as much. Of the heat in those grains, tunnelling aside, half is carried below 73 cm⁻¹ and nine tenths below 395, and the lowest three branches carry 61%. With the bulk crystal's tunnelling, the conductivity within such a grain is 1.61 W/(m K) along a, 1.61 along b and 1.40 along c. Tunnelling isn't calculated again for the mean values without four-phonon scattering, with one isotope of each element and in grains, but is held at 0.64 W/(m K).", "By the fitted force constants, the lowest optical mode at Γ is 80 cm⁻¹, with 100% of its kinetic energy on O (51% on O2 and 49% on O1); and the lowest mode of the waves that double the cell, at q = (1/2, 0, 1/2), is 66 cm⁻¹, with 49% of its kinetic energy on Sr, 35% on W and 16% on O (11% on O2).", "At 600 K its phonons are strongly damped. Heat then also shifts their frequencies, which is left out, and can change the value by a third or more.", "A separate calculation of its harmonic spectrum, by frozen waves, found no imaginary mode at its own wavevectors.", "The remaining notes are on the crystal's structure and ground state.", "Learned potentials relaxed some other structures of this formula and put them higher, and DFT didn't calculate them, so one may still be lower.", "Without a U, the gap in r²SCAN of a compound with moments on an open d shell can be several times too narrow."]}, "run_times": {"this_property": ["Drawing of randomly displaced supercells: 2 s on 4 vCPUs (Intel Xeon).", "r²SCAN single point, 68 runs (spin-polarised): from 20 s (60 atoms, 2×2×2 k-mesh) to 1.8 min (100 atoms, 12 k-points) on 16 vCPUs (AMD EPYC), summing to 54 min.", "PBEsol+U single point, 4 runs (20 atoms, spin-polarised): from 8 s (24 k-points, light settings) to 29 s (48 k-points) on 4 vCPUs, summing to 67 s.", "PBEsol+U single point (20 atoms, 168 k-points, spin-polarised): 28 s on 16 vCPUs (AMD EPYC).", "PBEsol+U search for the lowest filling of the orbitals, 2 runs (20 atoms, 12 k-points, spin-polarised, light settings): 4 to 17 s each on 4 vCPUs.", "PBEsol+U relaxation (20 atoms, 48 k-points, spin-polarised, 6 steps): 17 s on 16 vCPUs (AMD EPYC).", "PBEsol+U single point with band energies, 2 runs (20 atoms, 168 k-points, spin-polarised): 34 s (bands at 111 k-points) and 40 s (bands at 170 k-points) on 16 vCPUs (AMD EPYC).", "PBEsol+U DFPT permittivity and Born charges with their ground state (20 atoms, 75 k-points, 144-point k-mesh for the field's response in a reduced basis, spin-polarised): 4.4 min on 16 vCPUs (AMD EPYC).", "phono3py and FourPhonon, phonon Boltzmann transport with three-phonon scattering and randomly sampled four-phonon processes, after a fit of force constants to given forces (10 atoms, 810 three-phonon q-points): 3.0 min on 16 vCPUs (AMD EPYC).", "Together these used 17 vCPU-hours."]}}